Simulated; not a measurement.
{"formula": "Bi3SbSe3", "space_group": "P2_1/m", "property": "lattice thermal conductivity", "of": {"temperature_K": 300}, "method": {"name": "harmonic phonons by finite displacements in r²SCAN+rVV10", "program": "Our DFT code for the forces and phonopy 4.13 for the interpolation, with our own scripts for the force constants and sums", "known_error": "In our tests of r²SCAN, 11 of 136 crystals with a measured structure had an imaginary mode, and in 7 crystals whose lowest mode was at 20i to 73i cm⁻¹, VASP's lay within 9 cm⁻¹ of it."}, "notes": ["Wavevectors q are in the reciprocal axes of the conventional cell.", "The vibrations are calculated without spin–orbit coupling, which can shift them with such heavy atoms.", "The remaining notes are on the crystal's structure and ground state.", "Without spin–orbit coupling, the gap in r²SCAN+rVV10 of a compound of Pb, Bi or Po can be far wider than the real one, as it is in PbTe and Bi₂Te₃.", "With spin–orbit coupling a gap in r²SCAN+rVV10 is usually too narrow, so it needn't be nearer the real one than the gap without."], "structure": {"cell": {"a": 8.706, "b": 4.248, "c": 12.115, "beta": 91.63}, "sites": [["Bi", "2e", 0.0985, 0.25, 0.1468], ["Bi", "2e", 0.617, 0.25, 0.1476], ["Bi", "2e", 0.641, 0.25, 0.6222], ["Sb", "2e", 0.6247, 0.25, 0.881], ["Se", "2e", 0.1191, 0.25, 0.876], ["Se", "2e", 0.1266, 0.25, 0.3716], ["Se", "2e", 0.6016, 0.25, 0.3794]], "relaxed_in": "r²SCAN+rVV10", "starting_structure": "a calculated one from the Alexandria database"}, "values": {"conductivity_W_per_m_K": null}, "ground_state": {"method": "r²SCAN+rVV10", "program": "our DFT code", "energy_above_hull_meV_per_atom": 80, "magnetic_order": "none"}, "notes_on_the_results": {"notes": ["No conductivity was calculated, since the Boltzmann equation needs every phonon to be real.", "There are imaginary modes at 2 of the 8 wavevectors that were calculated. The lowest calculated mode is 20i cm⁻¹ at q = (1/2, 0, 0). It has 39% of its kinetic energy on Bi, 35% on Sb and 27% on Se, and moves the atoms mostly along c. So the crystal would probably distort at 0 K, unless zero-point motion prevents it. Heat can make such a structure stable, which harmonic phonons can't show."]}, "run_times": {"this_property": ["Our DFT code, r²SCAN+rVV10 single point, 120 runs: from 19 s (14 atoms, 128 k-points) to 2.5 min (28 atoms, 64 k-points) on 16 vCPUs, summing to 3.0 h.", "Our DFT code, r²SCAN DFPT permittivity and Born charges with their ground state (14 atoms, 84 k-points, 450-point k-mesh for the density and further k-points of its own for the field's response): 4.3 min on 32 vCPUs (AMD EPYC).", "phonopy, phonon spectrum and thermal properties from given force constants (14 atoms): 3 s on 4 vCPUs (AMD EPYC).", "phonopy, phonon density of states from given force constants (14 atoms): 2 s on 4 vCPUs (AMD EPYC).", "Together these used 51 vCPU-hours."]}}